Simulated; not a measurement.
{"formula": "Li4InBr5", "space_group": "P3m1", "property": "Bader charges", "method": {"name": "r²SCAN+rVV10, with Bader's analysis of the density", "program": "our DFT code", "known_error": "In our tests on over 100 crystals, our DFT code's and VASP's mean charges of an element differed by 0.01 e in the median, and by about 0.3 e at most, in perchlorates, where our DFT code's match a calculation with all the electrons."}, "notes": ["Sites are numbered by element in the order of the structure's list, and are given only where an element's atoms differ by 0.05 e or more.", "A Bader charge is not an oxidation state: in a salt it's usually smaller, and in an alloy it also counts how the atoms share the space.", "Our own script averages the atoms' charges, and gives any maximum of the density on a bond between two like atoms of a non-metal or metalloid to those atoms.", "The remaining notes are on the crystal's structure and ground state.", "The gap of a halide in r²SCAN+rVV10 is typically 25 to 35% too narrow, by our tests."], "values": {"mean_charges_e": {"Li": 0.9, "In": 0.68, "Br": -0.85}, "charges_of_unlike_sites_e": {"Br1": -0.9, "Br2": -0.9, "Br3": -0.9, "Br4": -0.71, "Br5": -0.71, "Br6": -0.9, "Br7": -0.9, "Br8": -0.89, "Br9": -0.87, "Br10": -0.88}, "mean_basin_volumes_Å3": {"Li": 3.8, "In": 36.2, "Br": 44.2}}, "structure": {"cell": {"a": 4.132, "c": 37.048}, "sites": [["Li", "1a", 0, 0, 0], ["Li", "1a", 0, 0, 0.1777], ["Li", "1a", 0, 0, 0.3556], ["Li", "1a", 0, 0, 0.5331], ["Li", "1a", 0, 0, 0.7665], ["Li", "1b", "1/3", "2/3", 0.0887], ["Li", "1b", "1/3", "2/3", 0.2666], ["Li", "1b", "1/3", "2/3", 0.4446], ["In", "1b", "1/3", "2/3", 0.6535], ["In", "1b", "1/3", "2/3", 0.8867], ["Br", "1a", 0, 0, 0.0685], ["Br", "1a", 0, 0, 0.2464], ["Br", "1a", 0, 0, 0.4244], ["Br", "1a", 0, 0, 0.6025], ["Br", "1a", 0, 0, 0.8357], ["Br", "1b", "1/3", "2/3", 0.1574], ["Br", "1b", "1/3", "2/3", 0.3354], ["Br", "1b", "1/3", "2/3", 0.5133], ["Br", "1b", "1/3", "2/3", 0.7451], ["Br", "1b", "1/3", "2/3", 0.9783]], "relaxed_in": "r²SCAN+rVV10", "starting_structure": "a calculated one from the Alexandria database"}, "ground_state": {"method": "r²SCAN+rVV10", "program": "our DFT code", "energy_above_hull_meV_per_atom": 57, "magnetic_order": "none"}, "run_times": {"this_property": ["Our DFT code, r²SCAN+rVV10 single point with Bader charges (20 atoms, 81 k-points): 24 s on 16 vCPUs (Intel Xeon)."]}}